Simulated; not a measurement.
{"formula": "Pb6PoS5", "space_group": "C2/m", "property": "electric field gradients and quadrupole couplings", "method": {"name": "r²SCAN+rVV10", "program": "dft", "known_error": "In our tests on 74 crystals, 83 quadrupole couplings of various elements lay typically 10% from the measured ones, and within 25% four times in five, though small ones can be far off."}, "notes": ["The gradients are for atoms at rest. Vzz is the tensor's principal value of largest size. A coupling is the size of eQVzz/h, for the isotope's tabulated quadrupole moment Q (Stone, IAEA, INDC(NDS)-0833, 2021). A site's number counts its element's sites in the structure's order.", "Spin–orbit coupling is left out, which can move the gradients at and beside Pb and Po. In our tests it moved some heavy elements' by next to nothing, and Bi's in Bi₂Se₃ by over half.", "The remaining notes are on the crystal's structure and ground state.", "Nearly all the compounds of Po from which the hull is built are copies of like elements' compounds, so a missing competing phase is likelier than usual.", "Without spin–orbit coupling, the gap in r²SCAN+rVV10 of a compound of Pb, Bi or Po can be far wider than the real one, as it is in PbTe and Bi₂Te₃.", "With spin–orbit coupling a gap in r²SCAN+rVV10 is usually too narrow, so it needn't be nearer the real one than the gap without."], "caution": "Some of these results are doubtful; see the notes after them.", "structure": {"cell": {"a": 7.407, "b": 12.927, "c": 7.425, "beta": 109.87}, "sites": [["Pb", "4i", 0.2627, 0, 0.7336], ["Pb", "8j", 0.2353, 0.3227, 0.7435], ["Po", "2a", 0, 0, 0], ["S", "2d", 0, 0.5, 0.5], ["S", "4g", 0, 0.3284, 0], ["S", "4h", 0, 0.1573, 0.5]], "relaxed_in": "r²SCAN+rVV10", "starting_structure": "a guess, made by putting other elements into another crystal's structure, with its cell estimated from like compounds, by learned potentials and a fit to DFT's volumes"}, "values": {"sites": {"Pb1": {"Vzz_1e21_V_per_m2": -18.4, "asymmetry": 0.08}, "Pb2": {"Vzz_1e21_V_per_m2": -15.3, "asymmetry": 0.32}, "Po": {"Vzz_1e21_V_per_m2": -7.5, "asymmetry": 0.83}, "S1": {"Vzz_1e21_V_per_m2": -2.68, "asymmetry": 0.25, "Vzz_axis": "at 87° to its shortest bond (to Pb)", "isotope": "33S", "quadrupole_coupling_size_MHz": 4.5, "highest_NQR_line_MHz": 2.27}, "S2": {"Vzz_1e21_V_per_m2": 1.59, "asymmetry": 0.75, "Vzz_axis": "at 61° to its shortest bond (to Pb)", "isotope": "33S", "quadrupole_coupling_size_MHz": 2.66, "highest_NQR_line_MHz": 1.45}, "S3": {"Vzz_1e21_V_per_m2": -1.58, "asymmetry": 0.4, "Vzz_axis": "at 76° to its shortest bond (to Pb)", "isotope": "33S", "quadrupole_coupling_size_MHz": 2.65, "highest_NQR_line_MHz": 1.36}}}, "ground_state": {"method": "r²SCAN+rVV10", "program": "dft", "energy_above_hull_meV_per_atom": 39, "magnetic_order": "none"}, "notes_on_the_results": {"notes": ["By Löwdin's projections, S1's p orbital along the axis of Vzz holds 1.62 electrons, and the two across it 1.53 each on average; S2's p orbital along the axis of Vzz holds 1.54 electrons, and the two across it 1.58 each on average; S3's p orbital along the axis of Vzz holds 1.60 electrons, and the two across it 1.54 each on average. These counts move charge from anions to cations, so they compare only between sites with like neighbours, and to about 0.03 electron. In our tests an imbalance of under 0.2 electron followed the gradient poorly.", "We haven't compared a gradient at Pb1, Pb2 and Po with measurement, so the known error doesn't cover it.", "Where the asymmetry is near 1, Vzz's sign and axis say little."]}, "run_times": {"this_property": ["r²SCAN+rVV10 single point with electric field gradients (12 atoms, 5×5×5 k-mesh): 15 s on 16 vCPUs (Intel Xeon).", "r²SCAN+rVV10 single point (12 atoms, 5×5×5 k-mesh): 18 s on 16 vCPUs (Intel Xeon).", "Together these used 8.8 vCPU-minutes."]}}